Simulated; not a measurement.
{"material": "amorphous SiO₂/largely crystalline HfO₂ with an oxide layer of 75% Sr and 25% Ho", "family": "dipole layers between amorphous silica and largely crystalline hafnia", "design": {"dopant": "Sr", "codopant": "Ho", "share": 25}, "added_cations_1e14_per_cm2": {"Ho": 1.81, "Sr": 5.44}, "method": "Learned potentials made this structure. NEP89 quenched the two films, and PET-MAD relaxed them, and then, with every mass set to 25 u, melted the middle of the stack at 5000 K, held it at 3200 K for 4.5 ps, cooled it to 1400 K in 9 ps and then to 100 K, and relaxed it. r²SCAN in our DFT code at 500 eV (PAW, Γ point, dipole correction) then relaxed it for up to 12 steps, towards 0.12 eV/Å. Atoms tagged 0 stayed where the potentials put them, and those tagged 2 moved as one body. The undoped stacks' and crystalline oxides' values were calculated beforehand in our DFT code, with the same PAW files. A threshold shift is the vacuum step of a blank, which is the same stack with a layer of HfO₂, less this stack's. The learned potential is poor for open 4f shells, so it melted Y in place of Ho, and only the DFT relaxation tells the two apart. There Ho is trivalent, with its 4f electrons held in the core, so their levels are left out of the gap.", "check_against_measurements": "This method missed its check: for six elements, differences between mean shifts were 0.32 V off, where 0.25 was allowed and predicting no change gives 0.44. That supports a large change's direction, and not its size. The other quantities are unchecked. No measured shift was compared for Ho. Measured with Sr alone, in other stacks: the most negative of five caps of unknown dose (Kirsch et al., Applied Physics Letters, 2008), whose shifts were 0.25 to 0.6 V in size (Sivasubramani et al., VLSI Symposium 2007).", "limits": "There is no silicon channel, gate metal or fixed charge, and the layer was put at the interface by hand. The potentials have no explicit long-range electrostatics. PET-MAD's energies favour large dipoles more than r²SCAN's do, so it probably exaggerates differences between layers. The slab's free faces can set its gap. The melt's height is fixed by an assumed volume for each oxide, which the added thickness mostly repeats.", "note": "This is one small glass. Its step scatters from glass to glass by 0.6 to 1.2 V, depending on the layer, so only the mean of many is a prediction. A state's shares are as our DFT code divides it among the atoms, and another division would give other shares.", "caution": "Some of these results are doubtful; see the notes after them.", "zero_of_the_shifts": "The blank only adds HfO₂ to HfO₂, which should shift nothing, yet its vacuum step lies 0.26 ± 0.05 V from that of the stack with no layer, for an unknown cause. So the zero of these shifts is unsure by about that much, and those from the blank were mostly more negative than the measured ones.", "threshold_shift_of_all_cells_V": {"mean": -0.954, "standard_error": 0.081, "cells": 128, "mean_from_the_stack_with_no_layer": -0.689}, "r2SCAN": {"vacuum_step_hafnia_less_silica_eV": -0.63, "slab_gap_eV": 4.314, "highest_filled_state_shares": {"O": 0.94, "Si": 0.0, "Hf": 0.03, "Sr": 0.02, "Ho": 0.01}, "lowest_empty_state_shares": {"O": 0.51, "Si": 0.02, "Hf": 0.42, "Sr": 0.04, "Ho": 0.01}, "threshold_shift_V": -1.072, "largest_force_left_eV_per_angstrom": 1.068, "dopants": {"Ho": {"effective_coordination_number": 5.59, "oxygen_bond_angstrom": 2.267, "share_of_its_oxygens_on_Si": 0.33, "share_of_its_oxygens_on_Hf": 0.67}, "Sr": {"effective_coordination_number": 5.02, "oxygen_bond_angstrom": 2.523, "share_of_its_oxygens_on_Si": 0.5, "share_of_its_oxygens_on_Hf": 0.54}}, "Si_O_Si_bridges": 44, "oxygens_on_one_Si": 8, "O_O_bonds": 0}, "structure_from_the_learned_potentials": {"cell_angstrom": [10.5, 10.5, 29.0], "elements": "O O O O O Si Si Si Si O Si Si O O O O O O O O Si Si O O Si Si O O O O Si O O Si Si O O Si O O Si Si Si Si O Si O O O O O O Si Si O O O Si O O O O O Si O O O O O Si O O Hf O Hf Hf Hf Hf O O O O O O O O O O O Hf O O O O O O O O O O O O O O Hf Hf Hf O O O O O Hf Hf Hf O O O O O Hf Hf Hf Hf Hf Hf O Hf O Hf Hf O O O O O Hf Hf O O Hf O O O O Sr O Sr O O Ho O Ho O O Sr Sr O Sr Sr O", "tags": "01101001111001001110010101100011110000111111101110000111000000000011100122111121112121122122212112121221121221212121121212212222112211112122211211111111111111111", "positions_angstrom": [[1.5, 6.109, 8.617], [0.188, 1.851, 11.682], [9.225, 0.616, 9.806], [9.453, 1.032, 5.29], [9.29, 5.908, 12.108], [4.208, 8.184, 6.296], [9.647, 2.476, 6.085], [7.638, 6.113, 11.713], [9.565, 7.5, 11.587], [3.608, 9.366, 10.43], [8.293, 4.461, 9.402], [3.072, 6.487, 8.484], [7.533, 4.379, 7.987], [7.305, 5.363, 10.323], [8.498, 3.562, 5.672], [2.8, 2.696, 7.609], [2.186, 1.53, 9.897], [3.535, 1.734, 14.961], [4.721, 7.878, 12.292], [9.347, 2.106, 7.648], [7.524, 4.675, 6.4], [1.865, 2.111, 11.406], [7.769, 8.031, 7.729], [6.57, 8.332, 14.264], [6.704, 9.218, 7.759], [0.008, 6.586, 8.891], [7.947, 7.724, 11.428], [3.265, 4.152, 5.525], [8.193, 6.123, 6.016], [9.105, 8.671, 5.489], [4.02, 1.076, 13.547], [4.476, 10.027, 13.931], [8.833, 3.167, 10.178], [6.292, 1.71, 11.655], [9.963, 10.041, 5.802], [0.976, 9.902, 5.282], [5.645, 8.907, 6.574], [2.952, 1.328, 8.474], [5.763, 0.279, 11.066], [5.385, 1.837, 13.054], [1.266, 8.257, 13.463], [3.484, 7.966, 11.229], [9.2, 1.795, 10.944], [5.026, 8.476, 13.817], [9.651, 5.278, 9.137], [2.338, 2.895, 6.053], [7.935, 1.535, 11.957], [3.581, 6.734, 10.086], [6.534, 5.652, 12.746], [3.351, 7.867, 7.649], [0.69, 3.065, 5.921], [9.98, 10.101, 7.424], [4.397, 5.188, 6.163], [4.918, 10.162, 9.854], [5.864, 9.079, 9.129], [1.065, 7.063, 14.567], [5.934, 4.643, 5.96], [2.359, 10.478, 5.897], [3.961, 5.355, 7.732], [3.424, 9.337, 5.476], [2.252, 0.192, 7.53], [2.692, 1.472, 5.303], [4.458, 0.77, 8.738], [8.807, 7.499, 6.622], [10.143, 7.243, 7.485], [4.354, 6.725, 5.548], [10.38, 7.566, 10.19], [2.273, 3.614, 11.659], [5.932, 2.933, 10.743], [9.003, 0.622, 8.206], [7.481, 0.161, 7.776], [10.224, 8.378, 12.768], [3.915, 5.018, 23.289], [5.065, 3.266, 23.714], [7.847, 8.506, 19.415], [3.926, 3.506, 16.162], [2.947, 4.691, 19.413], [0.188, 9.995, 17.942], [10.315, 3.276, 23.718], [1.583, 10.142, 19.992], [6.533, 6.793, 20.074], [1.449, 3.361, 20.024], [2.623, 3.274, 23.664], [1.307, 6.86, 20.083], [5.386, 5.018, 21.9], [9.248, 8.123, 17.808], [8.982, 6.776, 19.95], [5.384, 8.519, 21.897], [10.312, 10.275, 23.712], [5.624, 1.769, 19.12], [7.87, 10.274, 23.663], [7.912, 8.523, 21.706], [5.386, 1.521, 21.895], [4.114, 3.079, 19.712], [2.62, 10.271, 23.66], [9.33, 9.956, 19.555], [1.345, 5.355, 17.873], [2.664, 1.526, 21.705], [3.791, 8.093, 17.798], [2.662, 8.525, 21.701], [6.496, 8.343, 17.952], [5.062, 10.27, 23.71], [5.06, 6.768, 23.712], [6.83, 10.466, 20.041], [5.293, 6.768, 18.401], [1.25, 10.276, 22.187], [2.446, 1.461, 19.318], [7.913, 5.022, 21.708], [10.311, 6.772, 23.714], [10.231, 3.163, 16.003], [7.868, 6.776, 23.663], [10.392, 1.667, 18.726], [6.504, 3.27, 22.188], [8.605, 1.274, 19.741], [1.254, 3.276, 22.189], [4.271, 7.497, 14.907], [9.4, 4.629, 18.512], [7.915, 1.525, 21.707], [4.019, 5.246, 17.565], [7.872, 3.274, 23.665], [7.757, 5.101, 19.596], [3.913, 8.519, 23.286], [9.163, 8.523, 23.291], [10.426, 6.66, 18.605], [6.5, 6.77, 22.189], [9.166, 5.022, 23.292], [2.619, 6.775, 23.656], [3.918, 1.52, 23.288], [3.845, 6.565, 19.834], [0.438, 3.432, 17.786], [6.501, 10.271, 22.188], [0.135, 8.525, 21.901], [6.941, 3.237, 20.086], [7.563, 1.656, 18.183], [1.263, 8.172, 17.937], [5.562, 4.185, 15.317], [9.167, 1.525, 23.292], [2.646, 8.315, 19.506], [0.136, 1.529, 21.901], [2.664, 5.02, 21.703], [1.249, 6.774, 22.185], [5.161, 2.13, 17.248], [4.14, 0.392, 19.181], [0.134, 5.024, 21.899], [2.151, 7.788, 12.135], [1.02, 1.129, 15.04], [9.91, 10.335, 16.234], [0.064, 4.908, 14.198], [2.438, 2.961, 17.73], [1.68, 9.571, 14.201], [6.437, 6.091, 14.863], [2.746, 1.173, 12.5], [2.628, 6.623, 16.178], [6.706, 5.329, 17.919], [8.468, 5.839, 15.255], [4.23, 10.248, 16.683], [4.51, 4.564, 11.504], [1.957, 0.409, 17.498], [7.602, 3.391, 16.478], [8.878, 8.366, 15.317], [2.521, 4.637, 15.291]]}, "structure_after_r2SCAN": {"cell_angstrom": [10.5, 10.5, 29.0], "elements": "O O O O O Si Si Si Si O Si Si O O O O O O O O Si Si O O Si Si O O O O Si O O Si Si O O Si O O Si Si Si Si O Si O O O O O O Si Si O O O Si O O O O O Si O O O O O Si O O Hf O Hf Hf Hf Hf O O O O O O O O O O O Hf O O O O O O O O O O O O O O Hf Hf Hf O O O O O Hf Hf Hf O O O O O Hf Hf Hf Hf Hf Hf O Hf O Hf Hf O O O O O Hf Hf O O Hf O O O O Sr O Sr O O Ho O Ho O O Sr Sr O Sr Sr O", "tags": "01101001111001001110010101100011110000111111101110000111000000000011100122111121112121122122212112121221121221212121121212212222112211112122211211111111111111111", "positions_angstrom": [[1.5, 6.109, 8.617], [0.139, 1.755, 11.688], [9.154, 0.606, 9.815], [9.453, 1.032, 5.29], [9.331, 6.005, 12.063], [4.208, 8.184, 6.296], [9.647, 2.476, 6.085], [7.636, 6.111, 11.786], [9.508, 7.578, 11.48], [3.725, 9.37, 10.486], [8.282, 4.477, 9.416], [3.072, 6.487, 8.484], [7.533, 4.379, 7.987], [7.352, 5.407, 10.358], [8.498, 3.562, 5.672], [2.8, 2.696, 7.609], [2.07, 1.5, 9.824], [3.244, 1.501, 14.679], [4.739, 7.571, 12.206], [9.347, 2.106, 7.648], [7.524, 4.675, 6.4], [1.828, 2.005, 11.354], [7.769, 8.031, 7.729], [6.427, 8.046, 14.275], [6.704, 9.218, 7.759], [0.002, 6.544, 8.86], [7.875, 7.759, 11.504], [3.265, 4.152, 5.525], [8.193, 6.123, 6.016], [9.105, 8.671, 5.489], [3.935, 0.786, 13.407], [4.348, 9.714, 13.744], [8.75, 3.148, 10.205], [6.26, 1.741, 11.779], [9.963, 10.041, 5.802], [0.976, 9.902, 5.282], [5.645, 8.907, 6.574], [2.952, 1.328, 8.474], [5.866, 0.392, 10.955], [5.446, 1.488, 13.241], [1.23, 8.206, 13.246], [3.55, 7.908, 11.143], [9.148, 1.772, 10.958], [4.921, 8.144, 13.754], [9.68, 5.212, 9.121], [2.338, 2.895, 6.053], [7.926, 1.57, 12.05], [3.595, 6.73, 10.018], [6.769, 5.547, 12.977], [3.351, 7.867, 7.649], [0.69, 3.065, 5.921], [9.98, 10.101, 7.424], [4.397, 5.188, 6.163], [4.975, 10.182, 9.841], [5.895, 9.072, 9.137], [0.865, 6.902, 14.11], [5.934, 4.643, 5.96], [2.359, 10.478, 5.897], [3.961, 5.355, 7.732], [3.424, 9.337, 5.476], [2.252, 0.192, 7.53], [2.692, 1.472, 5.303], [4.458, 0.77, 8.738], [8.807, 7.499, 6.622], [10.143, 7.243, 7.485], [4.354, 6.725, 5.548], [10.281, 7.599, 10.076], [2.162, 3.473, 11.719], [5.772, 3.12, 11.21], [9.003, 0.622, 8.206], [7.481, 0.161, 7.776], [10.242, 8.568, 12.529], [3.246, 4.754, 22.684], [4.396, 3.003, 23.109], [7.226, 8.333, 18.824], [3.584, 3.367, 15.805], [2.334, 4.436, 18.918], [-0.435, 9.826, 17.407], [9.646, 3.013, 23.113], [0.94, 9.876, 19.399], [5.918, 6.526, 19.521], [0.823, 3.117, 19.428], [1.954, 3.01, 23.06], [0.521, 6.55, 19.399], [4.717, 4.754, 21.295], [8.575, 8.163, 17.195], [8.329, 6.552, 19.148], [4.716, 8.256, 21.293], [9.643, 10.012, 23.108], [5.082, 1.491, 18.601], [7.201, 10.01, 23.058], [7.243, 8.26, 21.101], [4.718, 1.257, 21.29], [3.519, 2.838, 19.158], [1.952, 10.007, 23.056], [8.743, 9.758, 19.09], [0.771, 5.12, 17.192], [1.996, 1.262, 21.1], [3.093, 7.803, 17.347], [1.994, 8.261, 21.096], [5.778, 8.153, 17.456], [4.394, 10.006, 23.105], [4.391, 6.504, 23.108], [6.2, 10.23, 19.464], [4.64, 6.58, 17.963], [0.582, 10.012, 21.582], [1.858, 1.218, 18.75], [7.245, 4.758, 21.103], [9.642, 6.509, 23.109], [9.741, 2.865, 15.409], [7.2, 6.513, 23.059], [9.839, 1.429, 18.168], [5.835, 3.006, 21.583], [8.089, 1.072, 19.222], [0.585, 3.013, 21.585], [4.075, 7.188, 14.757], [8.836, 4.278, 18.029], [7.246, 1.262, 21.102], [3.497, 4.986, 17.154], [7.204, 3.01, 23.06], [7.165, 4.833, 18.966], [3.244, 8.255, 22.681], [8.495, 8.259, 22.686], [9.672, 6.421, 17.693], [5.831, 6.506, 21.584], [8.498, 4.759, 22.687], [1.95, 6.511, 23.052], [3.25, 1.256, 22.684], [3.169, 6.335, 19.371], [-0.134, 3.21, 17.21], [5.833, 10.008, 21.583], [-0.534, 8.261, 21.296], [6.327, 2.987, 19.478], [7.06, 1.294, 17.633], [0.577, 7.939, 17.251], [5.272, 4.07, 14.908], [8.498, 1.262, 22.688], [1.854, 7.987, 18.96], [-0.532, 1.265, 21.297], [1.995, 4.756, 21.098], [0.58, 6.51, 21.58], [4.798, 1.925, 16.719], [3.55, 0.192, 18.607], [-0.534, 4.76, 21.294], [2.158, 7.829, 11.956], [0.731, 0.994, 14.617], [9.409, 10.356, 15.667], [-0.032, 4.676, 13.853], [1.895, 2.732, 17.141], [1.656, 9.366, 14.197], [6.586, 5.914, 15.221], [2.798, 0.954, 12.224], [2.201, 6.418, 15.772], [6.161, 5.249, 17.293], [8.708, 6.009, 15.521], [3.59, 9.864, 16.25], [4.364, 4.55, 12.414], [1.383, 0.17, 16.975], [7.029, 2.231, 15.511], [8.794, 8.319, 14.646], [2.332, 4.467, 14.709]]}, "notes_on_the_results": {"known_limit": "Where our DFT code holds a lanthanide's 4f shell in the core, it uses pslibrary's PAW files with an added f projector. That projector was set by agreement with VASP, so a repeat in VASP isn't wholly independent. "}, "run_times": ["melt and quench of 2 cells with the learned potential PET-MAD, 64 runs (161 atoms): 2,515 to 6,656 s each on 4 vCPUs (AMD EPYC, Intel Xeon).", "r²SCAN relaxation in our DFT code, 128 runs (161 atoms): 128 to 1,848 s each on 16 vCPUs (AMD EPYC, Intel Xeon).", "HSE06 single point in our DFT code, 4 runs (161 atoms): 502 to 836 s each on 16 vCPUs (AMD EPYC, Intel Xeon)."]}